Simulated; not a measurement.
{"series": "dissociative adsorption, as the reaction changes (crystal: Si; face: (001)-2×1; cover of the other sites: none; at neighbouring atoms of two dimers in one row (bare Si and bare Ge))", "what_changes": "the reaction", "about": "These values are gathered from the members' own records, and the series may have further members that aren't given here. A pair of members is compared in the methods that have both. The methods disagree on it if two put it in opposite orders, each by more than any stated margin, and it's otherwise too close to tell if one is within that margin. Signs are counted likewise. A percentage is null where the mean size is within the margin. Agreement between methods doesn't show that they're right.", "quantities": [{"quantity": "the barrier from the lowest earlier minimum on the surface to the saddle, in eV", "methods_and_checks": ["Plane-wave PAW DFT on slabs in the DFT code, with no zero-point terms. A learned potential proposed the structures, r²SCAN+rVV10 converged them, and any other method is a single point on those. This sort of step missed our check against measurements. Against 3 measured activation energies of hydrides' and HCl's sticking on Si(001) and Ge(001), with zero-point terms added and the lowest of our mechanisms for each, r²SCAN+rVV10 was off by 0.33 eV on average (98% of their mean size), and too low in each. On the same structures the error was 0.26 eV (77%) in HSE06-D3(BJ), 0.21 eV (62%) in rev-vdW-DF2, 0.19 eV (57%) in RPBE. An apparent activation energy of sticking is only a rough measure of the saddle's energy from the gas. RPBE has no dispersion term, so can put a state that dispersion binds, as it does a large adsorbed molecule, far too high. The methods' agreement is therefore also counted without it."], "members": [{"member": "AsH₂C(CH₃)₃(g) → AsHC(CH₃)₃* + H*", "note": "Its own record lists a doubt.", "r²SCAN+rVV10": 0.43, "HSE06-D3(BJ)": 0.57, "rev-vdW-DF2": 0.44, "RPBE": 0.44}, {"member": "AsH₃(g) → AsH₂* + H*", "note": "Its own record lists a doubt. Its reaction energy is for the product in which AsH₂ goes to the Ge atom and H to the Si atom, and its other values are for a path on which AsH₂ goes to the Si atom and H to the Ge atom.", "r²SCAN+rVV10": 0.37, "HSE06-D3(BJ)": 0.48, "rev-vdW-DF2": 0.39, "RPBE": 0.42}, {"member": "BH₃(g) → BH₂* + H*", "note": "Only a later part of the step has a saddle."}, {"member": "GeH₄(g) → GeH₃* + H*", "note": "Its own record lists a doubt.", "r²SCAN+rVV10": 0.52, "HSE06-D3(BJ)": 0.62, "rev-vdW-DF2": 0.49, "RPBE": 0.38}, {"member": "Ge₂H₆(g) → Ge₂H₅* + H*", "note": "Its own record lists a doubt.", "r²SCAN+rVV10": 0.26, "HSE06-D3(BJ)": 0.41, "rev-vdW-DF2": 0.3, "RPBE": 0.27}, {"member": "H₂O(g) → OH* + H*", "note": "Its own record lists a doubt.", "r²SCAN+rVV10": 0.48, "HSE06-D3(BJ)": 0.63, "rev-vdW-DF2": 0.49, "RPBE": 0.57}, {"member": "NH₃(g) → NH₂* + H*", "note": "Its own record lists a doubt.", "r²SCAN+rVV10": 1.11, "HSE06-D3(BJ)": 1.28, "rev-vdW-DF2": 1.09, "RPBE": 1.15}, {"member": "PH₃(g) → PH₂* + H*", "note": "Its own record lists a doubt.", "r²SCAN+rVV10": 0.58, "HSE06-D3(BJ)": 0.71, "rev-vdW-DF2": 0.6, "RPBE": 0.62}, {"member": "SbH₃(g) → SbH₂* + H*", "note": "No path was found."}, {"member": "SiHCl₃(g) → SiCl₃* + H*", "note": "Its own record lists a doubt.", "r²SCAN+rVV10": 0.38, "HSE06-D3(BJ)": 0.46, "rev-vdW-DF2": 0.39, "RPBE": 0.49}, {"member": "SiH₂Cl₂(g) → SiHCl₂* + H*", "note": "Its own record lists a doubt.", "r²SCAN+rVV10": 0.37, "HSE06-D3(BJ)": 0.47, "rev-vdW-DF2": 0.41, "RPBE": 0.43}, {"member": "SiH₃CH₃(g) → SiH₂CH₃* + H*", "note": "Its own record lists a doubt.", "r²SCAN+rVV10": 0.54, "HSE06-D3(BJ)": 0.62, "rev-vdW-DF2": 0.55, "RPBE": 0.59}, {"member": "SiH₃Cl(g) → SiH₂Cl* + H*", "note": "Its own record lists a doubt.", "r²SCAN+rVV10": 0.45, "HSE06-D3(BJ)": 0.56, "rev-vdW-DF2": 0.5, "RPBE": 0.37}, {"member": "SiH₄(g) → SiH₃* + H*", "note": "Its own record lists a doubt.", "r²SCAN+rVV10": 0.51, "HSE06-D3(BJ)": 0.63, "rev-vdW-DF2": 0.53, "RPBE": 0.38}, {"member": "Si₂H₆(g) → Si₂H₅* + H*", "note": "Its own record lists a doubt.", "r²SCAN+rVV10": 0.45, "HSE06-D3(BJ)": 0.56, "rev-vdW-DF2": 0.47, "RPBE": 0.39}, {"member": "Si₃H₈(g) → SiH(SiH₃)₂* + H*", "note": "Its own record lists a doubt.", "r²SCAN+rVV10": 0.48, "HSE06-D3(BJ)": 0.57, "rev-vdW-DF2": 0.49, "RPBE": 0.36}, {"member": "SnH₄(g) → SnH₃* + H*", "note": "No path was found."}], "agreement": {"margin": 0.03, "all methods but RPBE": {"on_each_member's_sign": {"agree": 14, "disagree": 0}, "on_each_pair's_order": {"agree": 67, "disagree": 0, "too_close_to_tell": 24}}, "all methods": {"on_each_member's_sign": {"agree": 14, "disagree": 0}, "on_each_pair's_order": {"agree": 46, "disagree": 21, "too_close_to_tell": 24}}, "HSE06-D3(BJ) against r²SCAN+rVV10": {"on_each_member's_sign": {"agree": 14, "disagree": 0}, "on_each_pair's_order": {"agree": 72, "disagree": 0, "too_close_to_tell": 19}, "mean_difference": 0.117, "mean_absolute_difference_as_percent_of_the_mean_size": 23.7, "mean_absolute_difference_in_changes_between_members_as_percent_of_their_mean_size": 17.9}, "rev-vdW-DF2 against r²SCAN+rVV10": {"on_each_member's_sign": {"agree": 14, "disagree": 0}, "on_each_pair's_order": {"agree": 69, "disagree": 0, "too_close_to_tell": 22}, "mean_difference": 0.015, "mean_absolute_difference_as_percent_of_the_mean_size": 4.5, "mean_absolute_difference_in_changes_between_members_as_percent_of_their_mean_size": 13.0}, "RPBE against r²SCAN+rVV10": {"on_each_member's_sign": {"agree": 14, "disagree": 0}, "on_each_pair's_order": {"agree": 46, "disagree": 19, "too_close_to_tell": 26}, "mean_difference": -0.005, "mean_absolute_difference_as_percent_of_the_mean_size": 14.3, "mean_absolute_difference_in_changes_between_members_as_percent_of_their_mean_size": 54.1}}}, {"quantity": "the largest rise on the whole way from the reactants to the products, any desorption included, in eV", "methods_and_checks": ["Plane-wave PAW DFT on slabs in the DFT code, with no zero-point terms. A learned potential proposed the structures, r²SCAN+rVV10 converged them, and any other method is a single point on those. This sort of step missed our check against measurements. Against 3 measured activation energies of hydrides' and HCl's sticking on Si(001) and Ge(001), with zero-point terms added and the lowest of our mechanisms for each, r²SCAN+rVV10 was off by 0.33 eV on average (98% of their mean size), and too low in each. On the same structures the error was 0.26 eV (77%) in HSE06-D3(BJ), 0.21 eV (62%) in rev-vdW-DF2, 0.19 eV (57%) in RPBE. An apparent activation energy of sticking is only a rough measure of the saddle's energy from the gas. RPBE has no dispersion term, so can put a state that dispersion binds, as it does a large adsorbed molecule, far too high. The methods' agreement is therefore also counted without it."], "members": [{"member": "AsH₂C(CH₃)₃(g) → AsHC(CH₃)₃* + H*", "note": "Its own record lists a doubt.", "r²SCAN+rVV10": 0.43, "HSE06-D3(BJ)": 0.57, "rev-vdW-DF2": 0.44, "RPBE": 0.44}, {"member": "AsH₃(g) → AsH₂* + H*", "note": "Its own record lists a doubt. Its reaction energy is for the product in which AsH₂ goes to the Ge atom and H to the Si atom, and its other values are for a path on which AsH₂ goes to the Si atom and H to the Ge atom.", "r²SCAN+rVV10": 0.37, "HSE06-D3(BJ)": 0.48, "rev-vdW-DF2": 0.39, "RPBE": 0.42}, {"member": "BH₃(g) → BH₂* + H*", "note": "Only a later part of the step has a saddle."}, {"member": "GeH₄(g) → GeH₃* + H*", "note": "Its own record lists a doubt.", "r²SCAN+rVV10": 0.52, "HSE06-D3(BJ)": 0.62, "rev-vdW-DF2": 0.49, "RPBE": 0.51}, {"member": "Ge₂H₆(g) → Ge₂H₅* + H*", "note": "Its own record lists a doubt.", "r²SCAN+rVV10": 0.26, "HSE06-D3(BJ)": 0.41, "rev-vdW-DF2": 0.3, "RPBE": 0.35}, {"member": "H₂O(g) → OH* + H*", "note": "Its own record lists a doubt.", "r²SCAN+rVV10": 0.48, "HSE06-D3(BJ)": 0.63, "rev-vdW-DF2": 0.49, "RPBE": 0.57}, {"member": "NH₃(g) → NH₂* + H*", "note": "Its own record lists a doubt.", "r²SCAN+rVV10": 1.11, "HSE06-D3(BJ)": 1.28, "rev-vdW-DF2": 1.09, "RPBE": 1.15}, {"member": "PH₃(g) → PH₂* + H*", "note": "Its own record lists a doubt.", "r²SCAN+rVV10": 0.58, "HSE06-D3(BJ)": 0.71, "rev-vdW-DF2": 0.6, "RPBE": 0.62}, {"member": "SbH₃(g) → SbH₂* + H*", "note": "No path was found."}, {"member": "SiHCl₃(g) → SiCl₃* + H*", "note": "Its own record lists a doubt.", "r²SCAN+rVV10": 0.38, "HSE06-D3(BJ)": 0.46, "rev-vdW-DF2": 0.39, "RPBE": 0.69}, {"member": "SiH₂Cl₂(g) → SiHCl₂* + H*", "note": "Its own record lists a doubt.", "r²SCAN+rVV10": 0.37, "HSE06-D3(BJ)": 0.47, "rev-vdW-DF2": 0.41, "RPBE": 0.62}, {"member": "SiH₃CH₃(g) → SiH₂CH₃* + H*", "note": "Its own record lists a doubt.", "r²SCAN+rVV10": 0.54, "HSE06-D3(BJ)": 0.62, "rev-vdW-DF2": 0.55, "RPBE": 0.59}, {"member": "SiH₃Cl(g) → SiH₂Cl* + H*", "note": "Its own record lists a doubt.", "r²SCAN+rVV10": 0.45, "HSE06-D3(BJ)": 0.56, "rev-vdW-DF2": 0.5, "RPBE": 0.52}, {"member": "SiH₄(g) → SiH₃* + H*", "note": "Its own record lists a doubt.", "r²SCAN+rVV10": 0.51, "HSE06-D3(BJ)": 0.63, "rev-vdW-DF2": 0.53, "RPBE": 0.56}, {"member": "Si₂H₆(g) → Si₂H₅* + H*", "note": "Its own record lists a doubt.", "r²SCAN+rVV10": 0.45, "HSE06-D3(BJ)": 0.56, "rev-vdW-DF2": 0.47, "RPBE": 0.55}, {"member": "Si₃H₈(g) → SiH(SiH₃)₂* + H*", "note": "Its own record lists a doubt.", "r²SCAN+rVV10": 0.48, "HSE06-D3(BJ)": 0.57, "rev-vdW-DF2": 0.49, "RPBE": 0.57}, {"member": "SnH₄(g) → SnH₃* + H*", "note": "No path was found."}], "agreement": {"margin": 0.03, "all methods but RPBE": {"on_each_member's_sign": {"agree": 14, "disagree": 0}, "on_each_pair's_order": {"agree": 67, "disagree": 0, "too_close_to_tell": 24}}, "all methods": {"on_each_member's_sign": {"agree": 14, "disagree": 0}, "on_each_pair's_order": {"agree": 46, "disagree": 19, "too_close_to_tell": 26}}, "HSE06-D3(BJ) against r²SCAN+rVV10": {"on_each_member's_sign": {"agree": 14, "disagree": 0}, "on_each_pair's_order": {"agree": 72, "disagree": 0, "too_close_to_tell": 19}, "mean_difference": 0.117, "mean_absolute_difference_as_percent_of_the_mean_size": 23.7, "mean_absolute_difference_in_changes_between_members_as_percent_of_their_mean_size": 17.9}, "rev-vdW-DF2 against r²SCAN+rVV10": {"on_each_member's_sign": {"agree": 14, "disagree": 0}, "on_each_pair's_order": {"agree": 69, "disagree": 0, "too_close_to_tell": 22}, "mean_difference": 0.015, "mean_absolute_difference_as_percent_of_the_mean_size": 4.5, "mean_absolute_difference_in_changes_between_members_as_percent_of_their_mean_size": 13.0}, "RPBE against r²SCAN+rVV10": {"on_each_member's_sign": {"agree": 14, "disagree": 0}, "on_each_pair's_order": {"agree": 48, "disagree": 19, "too_close_to_tell": 24}, "mean_difference": 0.0879, "mean_absolute_difference_as_percent_of_the_mean_size": 18.0, "mean_absolute_difference_in_changes_between_members_as_percent_of_their_mean_size": 49.0}}}, {"quantity": "the saddle's energy from the gas, in eV", "methods_and_checks": ["Plane-wave PAW DFT on slabs in the DFT code, with no zero-point terms. A learned potential proposed the structures, r²SCAN+rVV10 converged them, and any other method is a single point on those. This sort of step missed our check against measurements. Against 3 measured activation energies of hydrides' and HCl's sticking on Si(001) and Ge(001), with zero-point terms added and the lowest of our mechanisms for each, r²SCAN+rVV10 was off by 0.33 eV on average (98% of their mean size), and too low in each. On the same structures the error was 0.26 eV (77%) in HSE06-D3(BJ), 0.21 eV (62%) in rev-vdW-DF2, 0.19 eV (57%) in RPBE. An apparent activation energy of sticking is only a rough measure of the saddle's energy from the gas. RPBE has no dispersion term, so can put a state that dispersion binds, as it does a large adsorbed molecule, far too high. The methods' agreement is therefore also counted without it."], "members": [{"member": "AsH₂C(CH₃)₃(g) → AsHC(CH₃)₃* + H*", "note": "Its own record lists a doubt.", "r²SCAN+rVV10": -1.03, "HSE06-D3(BJ)": -1.14, "rev-vdW-DF2": -0.83, "RPBE": -0.08}, {"member": "AsH₃(g) → AsH₂* + H*", "note": "Its own record lists a doubt. Its reaction energy is for the product in which AsH₂ goes to the Ge atom and H to the Si atom, and its other values are for a path on which AsH₂ goes to the Si atom and H to the Ge atom.", "r²SCAN+rVV10": -0.61, "HSE06-D3(BJ)": -0.7, "rev-vdW-DF2": -0.43, "RPBE": 0.04}, {"member": "BH₃(g) → BH₂* + H*", "note": "Only a later part of the step has a saddle."}, {"member": "GeH₄(g) → GeH₃* + H*", "note": "Its own record lists a doubt.", "r²SCAN+rVV10": 0.06, "HSE06-D3(BJ)": 0.04, "rev-vdW-DF2": 0.09, "RPBE": 0.51}, {"member": "Ge₂H₆(g) → Ge₂H₅* + H*", "note": "Its own record lists a doubt.", "r²SCAN+rVV10": -0.44, "HSE06-D3(BJ)": -0.48, "rev-vdW-DF2": -0.35, "RPBE": 0.35}, {"member": "H₂O(g) → OH* + H*", "note": "Its own record lists a doubt.", "r²SCAN+rVV10": -0.47, "HSE06-D3(BJ)": -0.25, "rev-vdW-DF2": -0.31, "RPBE": 0.13}, {"member": "NH₃(g) → NH₂* + H*", "note": "Its own record lists a doubt.", "r²SCAN+rVV10": -0.58, "HSE06-D3(BJ)": -0.4, "rev-vdW-DF2": -0.41, "RPBE": 0.05}, {"member": "PH₃(g) → PH₂* + H*", "note": "Its own record lists a doubt.", "r²SCAN+rVV10": -0.69, "HSE06-D3(BJ)": -0.69, "rev-vdW-DF2": -0.51, "RPBE": -0.05}, {"member": "SbH₃(g) → SbH₂* + H*", "note": "No path was found."}, {"member": "SiHCl₃(g) → SiCl₃* + H*", "note": "Its own record lists a doubt.", "r²SCAN+rVV10": -0.02, "HSE06-D3(BJ)": -0.14, "rev-vdW-DF2": -0.02, "RPBE": 0.69}, {"member": "SiH₂Cl₂(g) → SiHCl₂* + H*", "note": "Its own record lists a doubt.", "r²SCAN+rVV10": -0.08, "HSE06-D3(BJ)": -0.14, "rev-vdW-DF2": -0.03, "RPBE": 0.62}, {"member": "SiH₃CH₃(g) → SiH₂CH₃* + H*", "note": "Its own record lists a doubt.", "r²SCAN+rVV10": -0.03, "HSE06-D3(BJ)": -0.05, "rev-vdW-DF2": 0.05, "RPBE": 0.59}, {"member": "SiH₃Cl(g) → SiH₂Cl* + H*", "note": "Its own record lists a doubt.", "r²SCAN+rVV10": -0.03, "HSE06-D3(BJ)": -0.05, "rev-vdW-DF2": 0.03, "RPBE": 0.52}, {"member": "SiH₄(g) → SiH₃* + H*", "note": "Its own record lists a doubt.", "r²SCAN+rVV10": 0.09, "HSE06-D3(BJ)": 0.09, "rev-vdW-DF2": 0.16, "RPBE": 0.56}, {"member": "Si₂H₆(g) → Si₂H₅* + H*", "note": "Its own record lists a doubt.", "r²SCAN+rVV10": -0.16, "HSE06-D3(BJ)": -0.25, "rev-vdW-DF2": -0.11, "RPBE": 0.55}, {"member": "Si₃H₈(g) → SiH(SiH₃)₂* + H*", "note": "Its own record lists a doubt.", "r²SCAN+rVV10": -0.28, "HSE06-D3(BJ)": -0.45, "rev-vdW-DF2": -0.27, "RPBE": 0.57}, {"member": "SnH₄(g) → SnH₃* + H*", "note": "No path was found."}], "agreement": {"margin": 0.03, "all methods but RPBE": {"on_each_member's_sign": {"agree": 10, "disagree": 1, "too_close_to_tell": 3}, "on_each_pair's_order": {"agree": 78, "disagree": 3, "too_close_to_tell": 10}}, "all methods": {"on_each_member's_sign": {"agree": 4, "disagree": 10}, "on_each_pair's_order": {"agree": 60, "disagree": 15, "too_close_to_tell": 16}}, "HSE06-D3(BJ) against r²SCAN+rVV10": {"on_each_member's_sign": {"agree": 11, "disagree": 0, "too_close_to_tell": 3}, "on_each_pair's_order": {"agree": 78, "disagree": 3, "too_close_to_tell": 10}, "mean_difference": -0.0243, "mean_absolute_difference_as_percent_of_the_mean_size": 24.9, "mean_absolute_difference_in_changes_between_members_as_percent_of_their_mean_size": 29.6}, "rev-vdW-DF2 against r²SCAN+rVV10": {"on_each_member's_sign": {"agree": 10, "disagree": 0, "too_close_to_tell": 4}, "on_each_pair's_order": {"agree": 84, "disagree": 0, "too_close_to_tell": 7}, "mean_difference": 0.095, "mean_absolute_difference_as_percent_of_the_mean_size": 29.1, "mean_absolute_difference_in_changes_between_members_as_percent_of_their_mean_size": 20.7}, "RPBE against r²SCAN+rVV10": {"on_each_member's_sign": {"agree": 4, "disagree": 7, "too_close_to_tell": 3}, "on_each_pair's_order": {"agree": 67, "disagree": 9, "too_close_to_tell": 15}, "mean_difference": 0.666, "mean_absolute_difference_as_percent_of_the_mean_size": 203.9, "mean_absolute_difference_in_changes_between_members_as_percent_of_their_mean_size": 40.4}}}, {"quantity": "the adsorption energy, in eV", "methods_and_checks": ["Plane-wave PAW DFT on slabs in the DFT code, with no zero-point terms. A learned potential proposed the structures, r²SCAN+rVV10 converged them, and any other method is a single point on those. This sort of step missed our check against measurements. Against 3 measured activation energies of hydrides' and HCl's sticking on Si(001) and Ge(001), with zero-point terms added and the lowest of our mechanisms for each, r²SCAN+rVV10 was off by 0.33 eV on average (98% of their mean size), and too low in each. On the same structures the error was 0.26 eV (77%) in HSE06-D3(BJ), 0.21 eV (62%) in rev-vdW-DF2, 0.19 eV (57%) in RPBE. An apparent activation energy of sticking is only a rough measure of the saddle's energy from the gas. RPBE has no dispersion term, so can put a state that dispersion binds, as it does a large adsorbed molecule, far too high. The methods' agreement is therefore also counted without it."], "members": [{"member": "AsH₂C(CH₃)₃(g) → AsHC(CH₃)₃* + H*", "note": "Its own record lists a doubt.", "r²SCAN+rVV10": -1.47, "HSE06-D3(BJ)": -1.72, "rev-vdW-DF2": -1.27, "RPBE": -0.52}, {"member": "AsH₃(g) → AsH₂* + H*", "note": "Its own record lists a doubt. Its reaction energy is for the product in which AsH₂ goes to the Ge atom and H to the Si atom, and its other values are for a path on which AsH₂ goes to the Si atom and H to the Ge atom.", "r²SCAN+rVV10": -0.99, "HSE06-D3(BJ)": -1.17, "rev-vdW-DF2": -0.82, "RPBE": -0.39}, {"member": "BH₃(g) → BH₂* + H*", "note": "Its own record lists a doubt. Its path starts with one bond already parted, for which no saddle was located. In its lowest product a fragment is also bonded to a further atom of the surface, and other members may have missed such a form. Its reaction energy is for the product in which BH₂ goes to the Si atom and H to the Ge atom, and its other values are for a path on which BH₂ goes to the Ge atom and H to the Si atom.", "r²SCAN+rVV10": -2.18, "HSE06-D3(BJ)": -2.13, "rev-vdW-DF2": -1.95, "RPBE": -1.63}, {"member": "GeH₄(g) → GeH₃* + H*", "note": "Its own record lists a doubt.", "r²SCAN+rVV10": -0.46, "HSE06-D3(BJ)": -0.59, "rev-vdW-DF2": -0.4, "RPBE": 0.13}, {"member": "Ge₂H₆(g) → Ge₂H₅* + H*", "note": "Its own record lists a doubt.", "r²SCAN+rVV10": -0.7, "HSE06-D3(BJ)": -0.89, "rev-vdW-DF2": -0.65, "RPBE": 0.08}, {"member": "H₂O(g) → OH* + H*", "note": "Its own record lists a doubt.", "r²SCAN+rVV10": -0.95, "HSE06-D3(BJ)": -0.88, "rev-vdW-DF2": -0.8, "RPBE": -0.45}, {"member": "NH₃(g) → NH₂* + H*", "note": "Its own record lists a doubt.", "r²SCAN+rVV10": -1.69, "HSE06-D3(BJ)": -1.68, "rev-vdW-DF2": -1.49, "RPBE": -1.1}, {"member": "PH₃(g) → PH₂* + H*", "note": "Its own record lists a doubt.", "r²SCAN+rVV10": -1.27, "HSE06-D3(BJ)": -1.4, "rev-vdW-DF2": -1.1, "RPBE": -0.67}, {"member": "SbH₃(g) → SbH₂* + H*", "note": "Its own record lists a doubt.", "r²SCAN+rVV10": -1.02, "HSE06-D3(BJ)": -1.24, "rev-vdW-DF2": -0.85, "RPBE": -0.4}, {"member": "SiHCl₃(g) → SiCl₃* + H*", "note": "Its own record lists a doubt.", "r²SCAN+rVV10": -0.4, "HSE06-D3(BJ)": -0.59, "rev-vdW-DF2": -0.41, "RPBE": 0.21}, {"member": "SiH₂Cl₂(g) → SiHCl₂* + H*", "note": "Its own record lists a doubt.", "r²SCAN+rVV10": -0.45, "HSE06-D3(BJ)": -0.6, "rev-vdW-DF2": -0.44, "RPBE": 0.19}, {"member": "SiH₃CH₃(g) → SiH₂CH₃* + H*", "note": "Its own record lists a doubt.", "r²SCAN+rVV10": -0.57, "HSE06-D3(BJ)": -0.67, "rev-vdW-DF2": -0.5, "RPBE": 0.0}, {"member": "SiH₃Cl(g) → SiH₂Cl* + H*", "note": "Its own record lists a doubt.", "r²SCAN+rVV10": -0.48, "HSE06-D3(BJ)": -0.61, "rev-vdW-DF2": -0.46, "RPBE": 0.15}, {"member": "SiH₄(g) → SiH₃* + H*", "note": "Its own record lists a doubt.", "r²SCAN+rVV10": -0.42, "HSE06-D3(BJ)": -0.54, "rev-vdW-DF2": -0.37, "RPBE": 0.18}, {"member": "Si₂H₆(g) → Si₂H₅* + H*", "note": "Its own record lists a doubt.", "r²SCAN+rVV10": -0.62, "HSE06-D3(BJ)": -0.81, "rev-vdW-DF2": -0.58, "RPBE": 0.16}, {"member": "Si₃H₈(g) → SiH(SiH₃)₂* + H*", "note": "Its own record lists a doubt.", "r²SCAN+rVV10": -0.76, "HSE06-D3(BJ)": -1.03, "rev-vdW-DF2": -0.76, "RPBE": 0.21}, {"member": "SnH₄(g) → SnH₃* + H*", "note": "Its own record lists a doubt.", "r²SCAN+rVV10": -0.67, "HSE06-D3(BJ)": -0.78, "rev-vdW-DF2": -0.58, "RPBE": -0.1}], "agreement": {"margin": 0.03, "all methods but RPBE": {"on_each_member's_sign": {"agree": 17, "disagree": 0}, "on_each_pair's_order": {"agree": 120, "disagree": 2, "too_close_to_tell": 14}}, "all methods": {"on_each_member's_sign": {"agree": 8, "disagree": 8, "too_close_to_tell": 1}, "on_each_pair's_order": {"agree": 102, "disagree": 15, "too_close_to_tell": 19}}, "HSE06-D3(BJ) against r²SCAN+rVV10": {"on_each_member's_sign": {"agree": 17, "disagree": 0}, "on_each_pair's_order": {"agree": 122, "disagree": 2, "too_close_to_tell": 12}, "mean_difference": -0.131, "mean_absolute_difference_as_percent_of_the_mean_size": 16.5, "mean_absolute_difference_in_changes_between_members_as_percent_of_their_mean_size": 19.5}, "rev-vdW-DF2 against r²SCAN+rVV10": {"on_each_member's_sign": {"agree": 17, "disagree": 0}, "on_each_pair's_order": {"agree": 124, "disagree": 0, "too_close_to_tell": 12}, "mean_difference": 0.0982, "mean_absolute_difference_as_percent_of_the_mean_size": 11.2, "mean_absolute_difference_in_changes_between_members_as_percent_of_their_mean_size": 16.9}, "RPBE against r²SCAN+rVV10": {"on_each_member's_sign": {"agree": 8, "disagree": 8, "too_close_to_tell": 1}, "on_each_pair's_order": {"agree": 109, "disagree": 11, "too_close_to_tell": 16}, "mean_difference": 0.656, "mean_absolute_difference_as_percent_of_the_mean_size": 73.8, "mean_absolute_difference_in_changes_between_members_as_percent_of_their_mean_size": 24.7}}}, {"quantity": "the reaction energy, in eV", "methods_and_checks": ["Plane-wave PAW DFT on slabs in the DFT code, with no zero-point terms. A learned potential proposed the structures, r²SCAN+rVV10 converged them, and any other method is a single point on those. This sort of step missed our check against measurements. Against 3 measured activation energies of hydrides' and HCl's sticking on Si(001) and Ge(001), with zero-point terms added and the lowest of our mechanisms for each, r²SCAN+rVV10 was off by 0.33 eV on average (98% of their mean size), and too low in each. On the same structures the error was 0.26 eV (77%) in HSE06-D3(BJ), 0.21 eV (62%) in rev-vdW-DF2, 0.19 eV (57%) in RPBE. An apparent activation energy of sticking is only a rough measure of the saddle's energy from the gas. RPBE has no dispersion term, so can put a state that dispersion binds, as it does a large adsorbed molecule, far too high. The methods' agreement is therefore also counted without it."], "members": [{"member": "AsH₂C(CH₃)₃(g) → AsHC(CH₃)₃* + H*", "note": "Its own record lists a doubt.", "r²SCAN+rVV10": -2.03, "HSE06-D3(BJ)": -2.13, "rev-vdW-DF2": -1.54, "RPBE": -0.76}, {"member": "AsH₃(g) → AsH₂* + H*", "note": "Its own record lists a doubt. Its reaction energy is for the product in which AsH₂ goes to the Ge atom and H to the Si atom, and its other values are for a path on which AsH₂ goes to the Si atom and H to the Ge atom.", "r²SCAN+rVV10": -2.01, "HSE06-D3(BJ)": -2.03, "rev-vdW-DF2": -1.56, "RPBE": -1.17}, {"member": "BH₃(g) → BH₂* + H*", "note": "Its own record lists a doubt. In its lowest product a fragment is also bonded to a further atom of the surface, and other members may have missed such a form. Its reaction energy is for the product in which BH₂ goes to the Si atom and H to the Ge atom, and its other values are for a path on which BH₂ goes to the Ge atom and H to the Si atom.", "r²SCAN+rVV10": -2.2, "HSE06-D3(BJ)": -2.0, "rev-vdW-DF2": -1.76, "RPBE": -1.4}, {"member": "GeH₄(g) → GeH₃* + H*", "note": "Its own record lists a doubt.", "r²SCAN+rVV10": -1.95, "HSE06-D3(BJ)": -1.96, "rev-vdW-DF2": -1.49, "RPBE": -1.11}, {"member": "Ge₂H₆(g) → Ge₂H₅* + H*", "note": "Its own record lists a doubt. In RPBE another of its products lies lower.", "r²SCAN+rVV10": -2.38, "HSE06-D3(BJ)": -2.48, "rev-vdW-DF2": -1.92, "RPBE": -1.17}, {"member": "H₂O(g) → OH* + H*", "note": "Its own record lists a doubt.", "r²SCAN+rVV10": -2.17, "HSE06-D3(BJ)": -1.94, "rev-vdW-DF2": -1.63, "RPBE": -1.29}, {"member": "NH₃(g) → NH₂* + H*", "note": "Its own record lists a doubt.", "r²SCAN+rVV10": -1.77, "HSE06-D3(BJ)": -1.61, "rev-vdW-DF2": -1.26, "RPBE": -0.88}, {"member": "PH₃(g) → PH₂* + H*", "note": "Its own record lists a doubt.", "r²SCAN+rVV10": -1.81, "HSE06-D3(BJ)": -1.81, "rev-vdW-DF2": -1.33, "RPBE": -0.94}, {"member": "SbH₃(g) → SbH₂* + H*", "note": "Its own record lists a doubt.", "r²SCAN+rVV10": -2.24, "HSE06-D3(BJ)": -2.3, "rev-vdW-DF2": -1.77, "RPBE": -1.32}, {"member": "SiHCl₃(g) → SiCl₃* + H*", "note": "Its own record lists a doubt.", "r²SCAN+rVV10": -2.05, "HSE06-D3(BJ)": -2.16, "rev-vdW-DF2": -1.61, "RPBE": -0.89}, {"member": "SiH₂Cl₂(g) → SiHCl₂* + H*", "note": "Its own record lists a doubt.", "r²SCAN+rVV10": -1.98, "HSE06-D3(BJ)": -2.05, "rev-vdW-DF2": -1.53, "RPBE": -0.89}, {"member": "SiH₃CH₃(g) → SiH₂CH₃* + H*", "note": "Its own record lists a doubt.", "r²SCAN+rVV10": -1.94, "HSE06-D3(BJ)": -1.98, "rev-vdW-DF2": -1.47, "RPBE": -0.93}, {"member": "SiH₃Cl(g) → SiH₂Cl* + H*", "note": "Its own record lists a doubt.", "r²SCAN+rVV10": -1.95, "HSE06-D3(BJ)": -2.0, "rev-vdW-DF2": -1.49, "RPBE": -0.93}, {"member": "SiH₄(g) → SiH₃* + H*", "note": "Its own record lists a doubt.", "r²SCAN+rVV10": -1.82, "HSE06-D3(BJ)": -1.82, "rev-vdW-DF2": -1.35, "RPBE": -1.0}, {"member": "Si₂H₆(g) → Si₂H₅* + H*", "note": "Its own record lists a doubt.", "r²SCAN+rVV10": -2.09, "HSE06-D3(BJ)": -2.19, "rev-vdW-DF2": -1.62, "RPBE": -0.92}, {"member": "Si₃H₈(g) → SiH(SiH₃)₂* + H*", "note": "Its own record lists a doubt.", "r²SCAN+rVV10": -2.37, "HSE06-D3(BJ)": -2.55, "rev-vdW-DF2": -1.91, "RPBE": -0.94}, {"member": "SnH₄(g) → SnH₃* + H*", "note": "Its own record lists a doubt.", "r²SCAN+rVV10": -2.11, "HSE06-D3(BJ)": -2.13, "rev-vdW-DF2": -1.93, "RPBE": -1.3}], "agreement": {"margin": 0.03, "all methods but RPBE": {"on_each_member's_sign": {"agree": 17, "disagree": 0}, "on_each_pair's_order": {"agree": 98, "disagree": 15, "too_close_to_tell": 23}}, "all methods": {"on_each_member's_sign": {"agree": 17, "disagree": 0}, "on_each_pair's_order": {"agree": 54, "disagree": 53, "too_close_to_tell": 29}}, "HSE06-D3(BJ) against r²SCAN+rVV10": {"on_each_member's_sign": {"agree": 17, "disagree": 0}, "on_each_pair's_order": {"agree": 103, "disagree": 13, "too_close_to_tell": 20}, "mean_difference": -0.0159, "mean_absolute_difference_as_percent_of_the_mean_size": 4.2, "mean_absolute_difference_in_changes_between_members_as_percent_of_their_mean_size": 57.6}, "rev-vdW-DF2 against r²SCAN+rVV10": {"on_each_member's_sign": {"agree": 17, "disagree": 0}, "on_each_pair's_order": {"agree": 114, "disagree": 3, "too_close_to_tell": 19}, "mean_difference": 0.453, "mean_absolute_difference_as_percent_of_the_mean_size": 22.1, "mean_absolute_difference_in_changes_between_members_as_percent_of_their_mean_size": 27.8}, "RPBE against r²SCAN+rVV10": {"on_each_member's_sign": {"agree": 17, "disagree": 0}, "on_each_pair's_order": {"agree": 73, "disagree": 33, "too_close_to_tell": 30}, "mean_difference": 1.0, "mean_absolute_difference_as_percent_of_the_mean_size": 48.8, "mean_absolute_difference_in_changes_between_members_as_percent_of_their_mean_size": 102.5}}}]}